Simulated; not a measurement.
{"formula": "Eu2ZnGe2OS6", "space_group": "P-42_1m", "property": "relaxed structure and ground state", "method": {"name": "PBEsol", "program": "dft", "in_general": "The crystal is relaxed with density functional theory in a plane-wave PAW code, using PBEsol, a GGA functional, with spin. DFT starts from a learned potential's guess (PET-MAD or PET-OMat) where that lies near the starting structure, and from the starting structure too where the guess goes far. A few collinear magnetic orders are tried wherever a moment survives, and the relaxation keeps the starting symmetry unless such an order lowers it. All this is at 0 K, for perfectly ordered crystals, without zero-point energy, spin–orbit coupling, a Hubbard U or long-range dispersion forces.", "caveats": ["PBEsol puts Eu's filled 4f levels too high, which narrows the gap of a compound of divalent Eu or closes it, and its volume can be 10% too small.", "The ground state's runs didn't search the filling of the open d or f shell, so a state of lower energy, perhaps with a gap, may have been missed."]}, "notes": ["PBEsol puts Eu's filled 4f levels too high, which narrows the gap of a compound of divalent Eu or closes it, and its volume can be 10% too small."], "caution": "Some of these results are doubtful; see the notes after them.", "values": {"volume_Å3_per_atom": 21.63, "density_g_per_cm3": 4.63, "formation_energy_eV_per_atom": -1.272, "band_gap_eV": 0.0, "magnetic_order": "antiferromagnetic", "net_spin_moment_μB_per_formula_unit": 0.0, "largest_atomic_spin_moment_μB": 6.68}, "structure": {"cell": {"a": 9.27, "c": 6.04}, "sites": [["Eu", "4e", 0.8446, 0.6554, -0.0007], ["Ge", "4e", 0.8707, 0.3707, 0.5808], ["Zn", "2b", 0.5, 0.5, 0.5], ["S", "8f", 0.6708, 0.4363, 0.758], ["S", "4e", 0.8653, 0.3653, 0.2204], ["O", "2c", 0, 0.5, 0.7099]], "relaxed_in": "PBEsol", "starting_structure": "a measured one from the Crystallography Open Database", "before_relaxation": {"space_group": "P-42_1m", "cell": {"a": 9.384, "c": 6.151}, "sites": [["Eu", "4e", 0.8422, 0.6578, 0.002], ["Ge", "4e", 0.8729, 0.3729, 0.5793], ["Zn", "2b", 0.5, 0.5, 0.5], ["S", "8f", 0.6759, 0.4372, 0.7482], ["S", "4e", 0.8651, 0.3651, 0.2311], ["O", "2c", 0, 0.5, 0.6976]]}}, "measured": ["The calculation began from the structure of COD 7249574 (Wang et al., CrystEngComm, 2024, doi:10.1039/D4CE01051E)."], "notes_on_the_results": {"notes": ["Relaxed Eu₂ZnGe₂OS₆: space group P-42_1m, 24 atoms in the primitive cell, 21.63 Å³ per atom, 4.63 g/cm³", "Neighbours: Eu has 1 O at 2.68 Å and 7 S at 2.97 to 3.05 Å. Ge has 1 O at 1.87 Å and 3 S (1 at 2.18 and 2 at 2.22 Å) [GeOS₃ tetrahedron, angles 99 to 118°]. Zn has 4 S at 2.30 Å [ZnS₄ tetrahedron, angles 95 to 117°]. S1 has 1 Ge at 2.22 Å, 1 Zn at 2.30 Å (Ge–S–Zn 109°) and 2 Eu at 2.97 and 2.99 Å. S2 has 1 Ge at 2.18 Å and 3 Eu (2 at 3.01 and 1 at 3.05 Å). O has 2 Ge at 1.87 Å (131° apart) and 2 Eu at 2.68 Å. The shortest Ge–Ge distance is 3.39 Å, Eu–Ge 3.66 Å and Ge–Zn 3.67 Å.", "Formation energy: −1.272 eV per atom, from bcc Eu (space group Im-3m, antiferromagnetic in PBEsol), hcp Zn (space group P6_3/mmc), Ge (space group Fd-3m), O₂ molecules and orthorhombic S₈ (space group Fddd).", "Magnetism: undecided, since the lowest states are too close to rank with confidence. One has a net moment of 7.0 μB per formula unit, and the results here are for another, which is antiferromagnetic, with no net moment. Spins are parallel out to 4.96 Å, and opposed in all of the Eu–Eu pairs at 6.04 Å and in none at 7.01 Å. The spins form alternating (001) layers, 6.0 Å apart. The moments within atomic spheres, whose radii are about 0.4 of each atom's shortest bond and so grow with it, are Eu ±6.68 μB.", "This is the lowest state found from 11 collinear starts. On the structure relaxed from parallel spins, rougher runs with fewer k-points give the states these energies in meV per Eu, by the share of Eu–Eu pairs that are opposed: this order (none at 4.08 Å, none at 4.96 Å, all at 6.04 Å and none at 7.01 Å), −3.4; all at 4.08 Å, half at 4.96 Å, all at 6.04 Å and all at 7.01 Å, −3.1; none at 4.08 Å, half at 4.96 Å, all at 6.04 Å and all at 7.01 Å, −3.1; all at 4.08 Å, half at 4.96 Å, all at 6.04 Å and none at 7.01 Å, −3.0; parallel, 0. With the full k-points, and relaxed only where that promised a gain, this state lies 3.6 meV per Eu below parallel spins. Relaxing this order promised next to no gain, so its structure is the one to which the parallel start relaxed. The list leaves out further states, from −2.8 up.", "Band gap (PBEsol): none, or under 0.05 eV, as the valence and conduction bands touch or nearly do. They are at most 0.03 eV apart, and the search goes no further. The density of states at the Fermi level, averaged over about 0.1 eV, is 0.15 per eV per atom. But PBEsol puts europium's filled 4f states too high, which often closes a gap. The electrons here nearly fill whole bands, so the real crystal may well be a semiconductor."], "on_the_method": {"caveats": ["The density of states at the Fermi level, averaged over about 0.1 eV, is 0.15 per eV per atom. But PBEsol puts europium's filled 4f states too high, which often closes a gap."]}}, "run_times": {"this_calculation": ["The learned potential PET-OMat, first guess at the structure, which DFT may not use (24 atoms): 8 s on 4 vCPUs (Intel Xeon).", "PBEsol single point, 3 runs (24 atoms, spin-polarised): from 37 s (16 k-points) to 63 s (72 k-points, light settings) on 4 vCPUs (Intel Xeon), summing to 2.6 min.", "PBEsol single point, 14 runs (spin-polarised): from 17 s (24 atoms, 72 k-points, light settings) to 71 s (24 atoms, 200 k-points) on 16 vCPUs, summing to 7.7 min.", "PBEsol relaxation (24 atoms, 72 k-points, spin-polarised, 6 steps): 47 s on 16 vCPUs (Intel Xeon).", "PBEsol single point with band energies (48 atoms, 100 k-points, bands at 47 k-points, spin-polarised): 3.0 min on 16 vCPUs (AMD EPYC).", "Together these used 3.3 vCPU-hours."]}}